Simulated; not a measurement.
{"formula": "Sm", "space_group": "R-3m", "property": "relaxed structure and ground state", "method": {"name": "revPBE+D3", "program": "our DFT code", "in_general": "The crystal is relaxed with density functional theory in our DFT code, a plane-wave PAW code, using revPBE+D3, with spin. That is revPBE, a GGA functional, with the D3(BJ) correction for dispersion forces. DFT starts from a learned potential's guess (PET-MAD or PET-OMat) where that lies near the starting structure, and from the starting structure too where the guess goes far. A few collinear magnetic orders are tried wherever a moment survives, and the relaxation keeps the starting symmetry unless such an order lowers it. All this is at 0 K, for perfectly ordered crystals, without zero-point energy, spin–orbit coupling or a Hubbard U.", "caveats": ["Holding 4f in the core can leave false steps in formation energy against La and Lu, which keep it in the valence. We haven't measured them in revPBE+D3. A frozen 4f shell overstates the lanthanides' contraction. In our r²SCAN tests against measured cells, insulators' volumes were typically 2% too large with Pr or Nd and 1 to 2% too small with Dy to Tm, against 0.5% too large with Y, La or Lu.", "Our PAW files hold the 4f electrons of Sm in the core, as those of a trivalent ion, so its 4f moments and levels are left out unless a method treats that shell by name."]}, "notes": ["Sm is calculated as trivalent, with its 4f electrons held in the core, so their moment and levels are left out. Its PAW file is pslibrary's, regenerated by Quantum ESPRESSO 7.5's atomic code with an added f projector that was set by agreement with VASP.", "Holding 4f in the core can leave false steps in formation energy against La and Lu, which keep it in the valence. We haven't measured them in revPBE+D3. A frozen 4f shell overstates the lanthanides' contraction. In our r²SCAN tests against measured cells, insulators' volumes were typically 2% too large with Pr or Nd and 1 to 2% too small with Dy to Tm, against 0.5% too large with Y, La or Lu."], "structure": {"cell": {"a": 3.589, "c": 25.857}, "sites": [["Sm", "3a", 0, 0, 0], ["Sm", "6c", 0, 0, 0.2225]], "relaxed_in": "revPBE+D3", "starting_structure": "a measured one from the Crystallography Open Database", "before_relaxation": {"space_group": "R-3m", "cell": {"a": 3.621, "c": 26.249}, "sites": [["Sm", "3a", 0, 0, 0], ["Sm", "6c", 0, 0, 0.2222]]}}, "values": {"volume_Å3_per_atom": 32.06, "density_g_per_cm3": 7.79, "formation_energy_eV_per_atom": 0.0, "band_gap_eV": 0.0, "magnetic_order_without_4f_moments": "none"}, "measured": ["Measured at an unlisted temperature: a = 3.621 Å and c = 26.249 Å (Daane et al., Acta Crystallographica, 1954; COD 9014498). The relaxed volume is 3.2% smaller. In the measured cell, the relaxed fractional coordinates put every atom within 0.01 Å of its measured place."], "notes_on_the_results": {"notes": ["Relaxed Sm: space group R-3m, 3 atoms in the primitive cell, 32.06 Å³ per atom, 7.79 g/cm³", "Neighbours: Sm1 has 12 Sm (6 at 3.54 and 6 at 3.59 Å) [cuboctahedron]. Sm2 has 12 Sm (3 at 3.54, 3 at 3.55 and 6 at 3.59 Å) [anticuboctahedron].", "Formation energy: 0.000 eV per atom, from rhombohedral Sm (space group R-3m).", "Magnetism: no moments. No lower state came from starting with parallel or opposed spins. Sm's 4f moment is left out, since its 4f electrons are held in the core.", "Band gap (revPBE+D3): none, so it is a metal. The density of states at the Fermi level, averaged over about 0.1 eV, is 1.19 per eV per atom."]}, "run_times": {"this_calculation": ["Our DFT code, revPBE+D3 single point, 6 runs: from 1 s (3 atoms, 432 k-points, light settings) to 12 s (6 atoms, 216 k-points, spin-polarised, light settings) on 4 vCPUs (AMD EPYC), summing to 29 s.", "Our DFT code, revPBE+D3 relaxation (3 atoms, 432 k-points, 6 steps): 8 s on 4 vCPUs (AMD EPYC).", "Our DFT code, revPBE+D3 relaxation (3 atoms, 2,700 k-points, 4 steps): 10 s on 16 vCPUs (AMD EPYC).", "Our DFT code, revPBE+D3 single point with band energies (3 atoms, 578 k-points, bands at 267 k-points): 5 s on 4 vCPUs (AMD EPYC).", "s-dftd3, D3 dispersion energies at several volumes (3 atoms): 1 s on 4 vCPUs (Intel Xeon).", "Together these used 5.5 vCPU-minutes."]}}